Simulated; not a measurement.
{"formula": "Zr3Cu2Ga4", "space_group": "C2/m", "property": "relaxed structure and formation energy", "method": {"name": "r²SCAN", "program": "dft", "known_error": "On alloys and other crystals with few anions or none in our tests, it missed measured formation enthalpies by 0.05 eV per atom and volumes by 1.5% on average. Its competing phases and elements may have used any of our builds. Put on one zero, their energies agreed within 0.13 meV per atom in nine of ten, but about one magnetic run in fifty ended in another state."}, "notes": ["A learned potential took the relaxation's first steps, and DFT finished it. No distortion of lower symmetry was looked for, except any that an order of spins or orbitals brings, so the crystal may be unstable against one.", "The hull is built from a list of measured and predicted phases of these elements, in the same method. Most of those were relaxed by a learned potential and then loosely by DFT, which in a few left the potential's cell as it was.", "In our tests the cohesive energies of 22 transition metals missed by 0.4 eV per atom on average, and a compound carries its elements' errors in proportion.", "The states at the Fermi level are averaged over about 0.1 eV.", "A label such as Zr1 counts that element's sites, in the structure's order.", "The formation energy is relative to ω-Zr (lower in r²SCAN than its usual form), fcc Cu and α-Ga.", "Our list of phases has no other structure of this formula, so none was compared."], "structure": {"cell": {"a": 9.836, "b": 4.181, "c": 7.958, "beta": 112.47}, "sites": [["Zr", "2a", 0, 0, 0], ["Zr", "4i", 0.3509, 0, 0.3225], ["Cu", "4i", 0.3504, 0, 0.6821], ["Ga", "4i", 0.0775, 0, 0.4003], ["Ga", "4i", 0.2858, 0, 0.9403]], "relaxed_in": "r²SCAN", "before_relaxation": {"source": "a calculated one from the Alexandria database", "space_group": "C2/m", "cell": {"a": 9.886, "b": 4.236, "c": 8.034, "beta": 113.29}, "sites": [["Zr", "2a", 0, 0, 0], ["Zr", "4i", 0.3485, 0, 0.3239], ["Cu", "4i", 0.3552, 0, 0.6873], ["Ga", "4i", 0.0753, 0, 0.3986], ["Ga", "4i", 0.2862, 0, 0.9415]]}}, "values": {"formation_energy_eV_per_atom": -0.565, "energy_above_hull_meV_per_atom": 3, "cohesive_energy_eV_per_atom": 4.59, "band_gap_eV": 0.0, "states_at_fermi_level_per_eV_per_atom": 0.38, "unenhanced_sommerfeld_coefficient_mJ_per_K2_per_mol_of_atoms": 0.89, "density_g_per_cm3": 7.46, "volume_Å3_per_atom": 16.8, "magnetic_order": "none", "dimensions_of_bonding": 3, "is_polar": false, "nearest_neighbours_Å": {"Cu–Ga": 2.37, "Zr–Ga": 2.86}, "neighbours": {"Zr1": "8 Ga (4 at 2.88, 2 at 2.98 and 2 at 3.03 Å), 4 Cu at 3.18 Å and 2 Zr at 3.43 Å", "Zr2": "8 Ga at 2.86 to 2.98 Å, 4 Cu (1 at 2.86, 2 at 2.87 and 1 at 2.95 Å) and 2 Zr at 3.20 and 3.43 Å", "Cu": "4 Ga (1 at 2.37, 2 at 2.38 and 1 at 2.76 Å) and 6 Zr at 2.86 to 3.18 Å", "Ga1": "3 Cu (2 at 2.38 and 1 at 2.76 Å), 1 Ga at 2.59 Å and 6 Zr (2 at 2.92, 2 at 2.94 and 2 at 2.98 Å)", "Ga2": "1 Cu at 2.37 Å, 2 Ga at 2.51 Å and 6 Zr at 2.86 to 3.03 Å"}, "shortest_distances_of_other_pairs_Å": {"Cu–Cu": 3.51}, "lowest_mixture_of_other_formulas": [{"formula": "Zr2CuGa3", "space_group": "Cm", "share_of_atoms": 0.444, "formation_energy_eV_per_atom": -0.595, "structure_is_from": "the Materials Project"}, {"formula": "Zr3Cu4Ga4", "space_group": "Immm", "share_of_atoms": 0.407, "formation_energy_eV_per_atom": -0.483, "structure_is_from": "Alexandria"}, {"formula": "ZrGa", "space_group": "I4_1/amd", "share_of_atoms": 0.148, "formation_energy_eV_per_atom": -0.724, "structure_is_from": "the Materials Project"}], "energy_above_that_mixture_meV_per_atom": 3}, "notes_on_the_results": {"notes": ["The relaxed crystal is itself among the listed phases, one from Alexandria.", "No lower state came from starting with parallel or opposed spins."]}, "run_times": {"relaxation_and_ground_state": ["The learned potential PET-MAD, first guess at the structure, which DFT may not use (9 atoms): 13 s on 4 vCPUs (Intel Xeon).", "r²SCAN single point, 4 runs (9 atoms): from 11 s to 13 s (both of those: 240 k-points, light settings) on 4 vCPUs (AMD EPYC), summing to 48 s.", "r²SCAN single point, 9 runs: from 7 s (9 atoms, 240 k-points, spin-polarised, light settings) to 17 s (18 atoms, 120 k-points, spin-polarised, light settings) on 16 vCPUs (AMD EPYC), summing to 1.7 min.", "r²SCAN relaxation (9 atoms, 240 k-points, 5 steps): 10 s on 16 vCPUs (AMD EPYC).", "r²SCAN single point with band energies (9 atoms, 288 k-points, bands at 432 k-points): 15 s on 16 vCPUs (AMD EPYC).", "Together these used 38 vCPU-minutes."]}}